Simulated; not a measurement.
{"formula": "VMn2As4", "space_group": "C2/m", "property": "magnetic ground state among collinear orders", "method": {"name": "r²SCAN", "program": "dft", "known_error": "On metals of V to Ni other than oxides and halides in our tests, it told rightly whether a magnet has a net moment or is an antiferromagnet in 82 of 96, made strong magnets' net moments 14% too large on average, and gave moments to 13 of 22 that have no magnetic order. Its competing phases and elements may have used any of our builds. Put on one zero, their energies agreed within 0.13 meV per atom in nine of ten, but about one magnetic run in fifty ended in another state."}, "notes": ["The moments are spins alone, and a site's is that within a sphere whose radius is about 0.4 of its atom's shortest bond.", "A label such as As1 counts that element's sites, in the structure's order.", "Plain r²SCAN's moments in the antiferromagnetic metals that we tested were about right where the measured ones are large, but 1 to 2 μB too high where those are about 2 μB or less. Plain r²SCAN also gives moments, small or large, to many metals that have no magnetic order."], "caution": "Some of these results are doubtful; see the notes after them.", "values": {"magnetic_order": "antiferromagnetic", "kind_of_order_is_decided_in_this_method": false, "net_moment_μB_per_formula_unit": 0.0, "site_moments_μB": {"V": [1.27, -1.27], "Mn": [3.11, -3.11], "As1": [0.17, -0.17], "As2": [0.08, -0.08]}, "list_of_orders": [{"order": "the ground state's order (spins opposed in none of the Mn–V pairs at 2.93 Å, all of the Mn–Mn pairs at 3.21 Å and none at 3.91 Å)", "energy_meV_per_magnetic_atom": -86}, {"order": "parallel spins", "energy_meV_per_magnetic_atom": 0}, {"order": "spins opposed in half of the Mn–V pairs at 2.93 Å, all of the Mn–Mn pairs at 3.21 Å and all at 3.91 Å", "energy_meV_per_magnetic_atom": 8.4}]}, "structure": {"cell": {"a": 12.738, "b": 3.463, "c": 6.214, "beta": 114.47}, "sites": [["V", "2a", 0, 0, 0], ["Mn", "4i", 0.2495, 0, 0.2821], ["As", "4i", 0.148, 0, 0.8327], ["As", "4i", 0.3902, 0, 0.697]], "relaxed_in": "r²SCAN", "starting_structure": "a calculated one from the Alexandria database"}, "ground_state": {"method": "r²SCAN", "program": "dft", "energy_above_hull_meV_per_atom": 60}, "notes_on_the_results": {"notes": ["By their coarse meshes of k-points, the list's energies can be several meV off.", "The magnetic order is undecided, since the lowest states are too close to rank with confidence. One of them has a net moment of 7.3 μB per formula unit, and the values are for another. Spins are parallel out to 2.93 Å, and opposed in all of the Mn–Mn pairs at 3.21 Å and in none at 3.46 Å. The spins form (001) layers 1.6 to 2.5 Å apart, three up and three down.", "This is the lowest state found from 22 collinear starts. The list's distances and energies, per V or Mn atom, are from rougher runs with fewer k-points, on one structure close to the final one. With the two compared states relaxed and with the full k-points, this state lies 3.2 meV per V or Mn atom below parallel spins. The list leaves out further states, from +10.2 up."]}}